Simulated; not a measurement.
{"material": "amorphous Sb₂₆Ge₈S₆₆", "family": "infrared chalcogenide glasses", "design": {"base": "S", "second": "Ge", "second_percent": 8, "third": "Sb", "third_percent": 26, "fourth": null, "fourth_percent": 0}, "nominal_atomic_percent": {"Ge": 8.0, "S": 66.0, "Sb": 26.0}, "method": "One cell of this glass, which learned potentials quenched from the melt and DFT then relaxed. One cell's values scatter about the glass's. The melts were cooled under a load, which was chosen to bring six trial glasses near their measured densities. So fast a quench leaves more disorder than a real glass has, and the composition may really crystallise or unmix. VASP then calculated the cells in r²SCAN+rVV10 at one k-point, without spin. A cell counts as relaxed if no force is over 0.15 eV/Å. A learned potential proposes how the ions follow a strain or a field, and directions in which it slides are pinned. That can leave one cell's modulus a fifth too high. The moduli are Voigt's averages, an upper bound. Neighbours are counted within 0.4 Å of the sum of their covalent radii but not across four-membered rings, and their means are over the atoms. The mean bond length averages each kind of bond's median. The formation energy is from the elements' crystals and molecules, whose runs had their own cutoff and k-meshes, with no correction. The electrons' responses are plain r²SCAN's. The spectrum is of independent electrons on a finer mesh, with the empty bands raised by HSE06's shift. Tauc's line is fitted where α is 100,000 to 400,000 per cm. The index is at 1550 nm, from that spectrum alone. The index leaves out the defects' absorption, below the Tauc gap or under 0.25 eV in r²SCAN. A nearly gapless cell's index can be a fifth from the others'.", "check_against_measurements": {"summary": "Against measurements on chalcogenide films and glasses, this method's mean error, and its root-mean-square error in a change, were: density 3% low and 4% (32 cases, and 1 with no value); Young's modulus 14% low and 20% (32 cases); index 7% high and 11% (18 cases); dielectric constant κ 4% high and 24% (8 cases, and 2 with no value); Tauc gap 22% low and 29% (27 cases). Over amorphous materials of all sorts, they were 1% high and 2% for 50 bond lengths, and 1% high and 13% for 53 coordination numbers. Between like materials the Tauc gap did no better than predicting no change. There were too few cases to judge dielectric constant κ. No formation energy or thermal conductivity was compared.", "properties": {"density": {"bar": "met", "least_change_taken_as_resolved": "10%"}, "Young's modulus": {"bar": "missed, with an error in a change of 20%, against a bar of 13% and 44% for predicting no change", "least_change_taken_as_resolved": "22%"}, "refractive index": {"bar": "missed, with an error in a change of 11%, against a bar of 3.5% and 22% for predicting no change", "least_change_taken_as_resolved": "13%"}, "mean bond length": {"bar": "missed, with an error in a change of 2.7% among films, against a bar of 2% and 22% for predicting no change", "least_change_taken_as_resolved": "4%"}, "mean coordination number": {"bar": "missed, with an error in a change of 13% (15% among films), against a bar of 10% and 69% for predicting no change", "least_change_taken_as_resolved": "17%"}}, "failed": {"Tauc gap, between like materials": "an error in a change of 29%, against a bar of 9% and 24% for predicting no change"}}, "atoms_in_the_cell": {"Ge": 8, "S": 66, "Sb": 26}, "density_g_per_cm3": 3.39, "youngs_modulus_gpa": 13.675, "mean_coordination": 2.42, "mean_bond_length_angstrom": 2.384, "formation_energy_ev_per_atom": -0.196, "bulk_modulus_gpa": 12.366, "shear_modulus_gpa": 5.197, "failures": [], "structure_from_the_learned_potential": {"cubic_cell_side_angstrom": 13.984, "positions_angstrom": {"Ge": [[1.409, 5.623, 12.779], [5.993, 9.982, 10.726], [13.773, 8.09, 2.721], [9.0, 6.135, 4.571], [4.646, 11.475, 4.693], [8.055, 0.697, 6.425], [9.242, 4.165, 12.37], [1.948, 13.732, 11.509]], "S": [[1.023, 3.229, 6.504], [6.847, 12.081, 0.027], [8.559, 2.58, 10.989], [11.187, 6.075, 4.817], [1.475, 9.105, 1.66], [0.954, 1.341, 2.3], [1.392, 9.625, 9.824], [6.518, 11.241, 3.527], [5.005, 9.085, 12.489], [8.529, 9.456, 5.392], [9.389, 2.461, 6.139], [4.876, 9.256, 8.975], [13.432, 4.856, 9.412], [5.594, 3.263, 13.6], [3.497, 13.28, 4.076], [0.15, 5.905, 3.031], [4.535, 4.133, 7.066], [3.248, 9.774, 4.515], [2.304, 6.358, 10.853], [7.969, 5.569, 6.421], [12.611, 11.009, 11.565], [11.763, 8.149, 1.856], [0.587, 3.587, 12.477], [8.421, 8.152, 3.76], [9.191, 3.152, 0.343], [13.761, 9.16, 4.684], [11.292, 4.779, 11.842], [2.945, 5.737, 0.405], [10.661, 0.069, 13.193], [8.277, 4.681, 3.103], [12.278, 1.497, 10.36], [6.775, 6.09, 9.311], [12.662, 0.684, 6.188], [5.975, 12.224, 10.684], [3.381, 4.641, 10.558], [0.899, 11.886, 6.5], [8.107, 9.39, 10.416], [5.187, 7.579, 6.09], [12.036, 12.107, 8.636], [12.055, 2.885, 3.493], [5.107, 6.397, 4.439], [8.01, 6.02, 12.26], [6.917, 0.657, 8.323], [4.603, 3.031, 2.661], [12.204, 13.313, 2.292], [6.032, 6.66, 1.157], [8.672, 0.204, 2.202], [10.187, 9.201, 6.503], [3.34, 2.506, 4.194], [3.34, 1.486, 11.421], [9.282, 12.9, 6.14], [0.298, 0.055, 12.961], [1.183, 13.432, 9.476], [1.69, 6.44, 7.48], [9.342, 13.039, 10.522], [6.485, 0.923, 4.836], [9.905, 7.623, 7.853], [5.081, 12.009, 6.784], [8.44, 9.176, 0.059], [3.8, 0.154, 0.422], [12.998, 10.461, 13.499], [13.689, 6.942, 13.236], [2.954, 11.812, 11.968], [12.835, 8.419, 7.912], [12.685, 8.027, 9.948], [11.489, 9.444, 10.789]], "Sb": [[1.562, 13.342, 0.995], [1.223, 11.135, 4.157], [11.293, 3.64, 9.682], [8.43, 1.142, 13.07], [13.602, 5.198, 6.999], [6.325, 13.303, 2.109], [8.416, 6.789, 0.612], [1.59, 2.88, 10.302], [2.895, 11.535, 9.485], [12.635, 1.643, 1.456], [12.4, 12.241, 6.256], [2.736, 4.634, 5.405], [11.736, 5.656, 2.461], [1.249, 8.967, 7.481], [6.146, 9.762, 0.622], [10.153, 12.562, 1.075], [10.76, 0.2, 8.829], [1.008, 9.039, 13.228], [10.753, 0.986, 4.652], [5.133, 5.644, 13.06], [4.553, 6.35, 8.256], [4.479, 0.385, 6.151], [7.682, 12.266, 8.893], [6.494, 4.297, 4.908], [3.362, 2.629, 0.467], [7.466, 8.233, 8.304]]}}, "structure_relaxed_by_dft": {"cubic_cell_side_angstrom": 14.213, "positions_angstrom": {"Ge": [[1.46, 5.699, 12.928], [6.229, 10.197, 10.767], [13.958, 8.231, 2.816], [9.256, 6.583, 5.178], [4.707, 11.632, 4.708], [8.191, 0.671, 6.393], [9.399, 4.252, 12.546], [1.997, 13.902, 11.717]], "S": [[1.183, 3.255, 6.659], [6.91, 12.227, 14.191], [8.722, 2.614, 11.218], [11.455, 6.526, 5.078], [1.486, 9.144, 1.765], [0.9, 1.295, 2.32], [1.562, 9.577, 10.004], [6.545, 11.324, 3.459], [5.178, 9.24, 12.454], [8.346, 9.929, 6.245], [9.541, 2.411, 5.97], [5.218, 9.431, 8.889], [13.727, 4.905, 9.595], [5.596, 3.251, 13.825], [3.572, 13.45, 4.097], [0.006, 6.025, 3.125], [4.699, 4.193, 7.019], [3.311, 9.906, 4.613], [2.41, 6.358, 10.99], [8.113, 5.438, 6.696], [12.957, 11.106, 11.788], [11.952, 8.304, 1.89], [0.614, 3.659, 12.685], [8.386, 8.669, 4.661], [9.274, 3.327, 0.352], [13.936, 9.353, 4.762], [11.488, 4.817, 12.044], [2.99, 5.833, 0.34], [10.753, 0.195, 13.354], [8.538, 5.525, 3.345], [12.48, 1.497, 10.543], [6.64, 6.114, 9.563], [12.912, 0.708, 6.219], [6.18, 12.408, 10.778], [3.423, 4.59, 10.701], [0.965, 12.061, 6.595], [8.297, 9.439, 10.349], [5.433, 7.674, 6.342], [12.299, 12.421, 8.758], [12.064, 2.849, 3.446], [5.357, 6.659, 4.612], [8.113, 6.084, 12.37], [7.055, 0.683, 8.325], [4.641, 3.067, 2.673], [12.386, 13.52, 2.124], [6.118, 6.638, 1.109], [8.787, 0.157, 2.147], [10.105, 9.717, 7.313], [3.443, 2.448, 4.23], [3.359, 1.453, 11.581], [9.447, 13.097, 6.302], [0.31, 0.064, 13.118], [1.261, 13.454, 9.667], [1.65, 6.583, 7.349], [9.5, 13.334, 10.551], [6.594, 0.89, 4.823], [9.931, 7.754, 7.768], [5.232, 12.191, 6.784], [8.482, 9.269, 0.126], [3.799, 0.172, 0.466], [13.305, 10.551, 13.73], [13.974, 7.036, 13.395], [3.058, 12.008, 12.211], [13.013, 8.59, 8.087], [12.839, 8.168, 10.094], [11.739, 9.655, 10.977]], "Sb": [[1.545, 13.569, 0.963], [1.267, 11.262, 4.251], [11.572, 3.679, 9.878], [8.524, 1.276, 13.356], [13.878, 5.155, 7.151], [6.45, 13.435, 2.106], [8.49, 6.845, 0.498], [1.573, 2.86, 10.531], [2.938, 11.614, 9.754], [12.823, 1.661, 1.417], [12.708, 12.49, 6.373], [2.804, 4.565, 5.368], [11.769, 5.915, 2.694], [1.22, 9.11, 7.624], [6.152, 9.926, 0.464], [10.306, 12.82, 0.939], [10.986, 0.272, 8.915], [1.086, 9.106, 13.538], [11.005, 0.893, 4.633], [5.171, 5.628, 13.252], [4.453, 6.245, 8.358], [4.596, 0.322, 6.152], [7.868, 12.563, 8.907], [6.766, 4.503, 4.864], [3.369, 2.644, 0.506], [7.358, 8.161, 8.468]]}}, "run_times": ["melt and quench on a learned NEP in LAMMPS, and an anneal on PET-MAD-S 1.6, 6 runs (100 atoms): 1,486 to 1,521 s each on 4 vCPUs (AMD EPYC).", "r²SCAN+rVV10 relaxation in VASP, 6 runs (100 atoms): 598 to 2,750 s each on 16 vCPUs (AMD EPYC, Intel Xeon).", "r²SCAN response to a field in VASP, 2 runs (100 atoms): 1,577 to 2,558 s each on 16 vCPUs (AMD EPYC, Intel Xeon).", "r²SCAN+rVV10 force constants in VASP, 2 runs (100 atoms): 568 to 641 s each on 16 vCPUs (AMD EPYC, Intel Xeon).", "r²SCAN+rVV10 elastic constants in VASP, 5 runs (100 atoms): 799 to 2,207 s each on 16 vCPUs (AMD EPYC, Intel Xeon).", "HSE06 levels in VASP, 4 runs (100 atoms): 173 to 233 s each on 16 vCPUs (AMD EPYC).", "r²SCAN optical spectrum in VASP, 4 runs (100 atoms): 644 to 747 s each on 16 vCPUs (AMD EPYC).", "r²SCAN response to a field in VASP, with no result, 2 runs: 73 to 78 s each on 16 vCPUs (AMD EPYC, Intel Xeon).", "r²SCAN+rVV10 elastic constants in VASP, with no result: 221 s on 16 vCPUs (Intel Xeon)."]}